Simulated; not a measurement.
{"step": "CH3NH2* → CH3* + NH2*", "face": "Co(0001)", "about": "Part of a network of reactions for the thermal atomic layer deposition of Co on itself. The slab was cut from the crystal at rev-vdW-DF2's lattice (a = 2.478, c = 4.003 Å), and is 6.0 Å thick, with its lowest 50% of atoms held. It's a magnet in rev-vdW-DF2, with up to 1.7 μB on an atom, and the learned potentials that proposed its structures take no spin. In rev-vdW-DF2's tests of this slab with Cl, CO and an adatom, a finer k-mesh than the energies' moved an energy of adsorption by up to 0.02 eV (1.2%), a wider cell (where the site was the same) by 0.01 eV (0.7%), and more held layers by 0.02 eV (0.9%), where the percentages are of those energies' mean size. r²SCAN+rVV10 makes the clean slab a stronger magnet than rev-vdW-DF2 does (1.80 μB an atom against 1.67), and can stand apart on it: counted from CH₄ and H₂, it puts a C atom 0.67 eV higher, against at most 0.13 on the pure metals without spin.", "method": "Plane-wave PAW DFT in our DFT code. rev-vdW-DF2 made the structures and vibrations, from starts that learned potentials proposed, and r²SCAN+rVV10, optB88-vdW and RPBE are single points on those structures. optB88-vdW is close kin to rev-vdW-DF2, so their agreement shows little, and RPBE has no dispersion, so it binds large fragments too weakly. A star marks what is adsorbed. Each fragment is alone in its cell on a clean face, where a film that grows is crowded and rough. Energies are electronic, with no zero-point energy unless they say so. The slab is Co64, with its lowest 32 atoms held, in a cell of 0.85 nm² by 22.5 Å, with a dipole correction. Its k-mesh is 2×2 shifted for structures and 3×3 shifted for energies, which are extrapolated from a Gaussian smearing of 0.2 eV. Each energy had a search for lower electronic states. rev-vdW-DF2's also tested for a magnet, and the other methods have spin only where it found one. Reactants and products are each at their lowest found, and apart, from runs that aren't among those timed here.", "search": "The learned potential PET-MAD began 36 scans and 80 guesses with the bonds half made, and refined the lowest.", "known_errors": ["Against 9 binding energies of H, O and small molecules on Ru, Rh and Ir, derived from measurements, the mean absolute error was 0.33 eV (29% of the mean size) in rev-vdW-DF2, 0.49 (43%) in r²SCAN+rVV10, 0.33 (29%) in optB88-vdW and 0.29 (25%) in RPBE. In rev-vdW-DF2, all of them were too strong. RPBE's error is mostly that of NH₃ and two alkanes, which it binds too weakly or not at all. In rev-vdW-DF2, 7 differences between them of over 0.2 eV (0.61 on average) were 25% off, and 100% had the right sign. So rev-vdW-DF2 missed our pass mark (0.2 eV and 25%, with differences under 50% off and 85% right in sign). Trends between faces are barely tested. No measured case had a halogen, a precursor or a large ligand, or was on Mo or a compound.", "A random 162 steps were searched again on PET-MAD alone, about three times as hard and from another seed. In rev-vdW-DF2 its top was over 0.1 eV lower (about 14% of a typical barrier) in 24, and that much higher in 11. Only 10 of the lower ones were converged saddles that lead to the products, and those were at most 0.5 eV lower.", "As a test of the program alone, VASP made r²SCAN+rVV10 single points on the same structures for 1099 steps of smaller fragments without spin. Its barriers differed from our DFT code's by a mean 0.004 eV (0.6% of their mean size), and by at most 0.03."], "outcome": "Its barrier is unknown, which doesn't show that the step is slow. The search with the potential found no path from these reactants to these products.", "reaction_energy_eV": {"rev-vdW-DF2": -0.2, "r²SCAN+rVV10": -0.37, "optB88-vdW": -0.11, "RPBE": 0.15, "range": "0.52 eV, 251% of their mean size (0.26 eV without RPBE)", "signs": "differ, but only by RPBE's"}, "run_times": ["a search for a fragment's poses with the learned potential PET-MAD (71 atoms): 195 s on 16 vCPUs (AMD EPYC).", "a search for a step's saddles with the learned potential PET-MAD (71 atoms): 4,217 s on 16 vCPUs (Intel Xeon)."]}